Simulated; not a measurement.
{"formula": "Pb2O(CO3)", "space_group": "P2_12_12_1", "property": "Seebeck coefficient against doping and temperature", "of": {"carriers": "holes"}, "method": {"name": "Boltzmann equation at a constant relaxation time, on HSE06's bands with spin–orbit coupling, as our own script fitted them to its levels and r²SCAN's", "program": "The DFT code and BoltzTraP2 26.3.1", "known_error": "In our only tests with gaps over 1 eV in r²SCAN, on three oxides and TiCoSb, whose gaps reach 2.2 eV, it fell short of all 14 measured coefficients, typically by a third. Our checks add no k-points between the lines that a note describes, so a value can occasionally be off by several times what they show, above all where many bands cross near an edge, as in a supercell."}, "notes": ["Each mass is that of one parabolic band with as many holes and the same conductivity or Seebeck coefficient.", "The values without an axis are for grains of all orientations side by side.", "While one sign of carrier conducts, the coefficient depends on how the relaxation time changes with energy, and not on its length. The second set of values has scattering in proportion to the density of states, which in doped crystals missed measurements by more, nearly always falling short, and sometimes had the wrong sign.", "The highest power factor is sought among the dopings of 10¹⁷ to 10²¹ per cm³ that give the coefficient the carriers' own sign, and leave the Fermi level within 0.5 eV of the gap.", "Doping only moves the Fermi level in the static crystal's bands, which is crude at 10²¹ per cm³. Phonon drag and polarons are left out, and whether the crystal can be so doped or so heated isn't calculated.", "The remaining notes are on the crystal's structure and ground state.", "The gap in r²SCAN is typically 20 to 30% too narrow, by our tests.", "With spin–orbit coupling a gap in r²SCAN is usually too narrow, so it needn't be nearer the real one than the gap without."], "values": {"net_doping_per_cm3": [1e+18, 1e+19, 1e+20, 1e+21], "seebeck_coefficient_microvolt_per_K": {"300 K": [646, 448, 254, 90], "600 K": [729, 531, 333, 146], "900 K": [768, 569, 371, 176]}, "seebeck_coefficient_with_scattering_by_density_of_states_microvolt_per_K": {"300 K": [594, 396, 202, 39], "600 K": [678, 479, 283, 102], "900 K": [728, 530, 333, 145]}, "seebeck_coefficient_by_axis_microvolt_per_K": {"a": {"300 K": [666, 469, 276, 118], "600 K": [760, 562, 365, 175], "900 K": [795, 597, 399, 201]}, "b": {"300 K": [642, 444, 250, 85], "600 K": [726, 528, 331, 145], "900 K": [765, 567, 369, 174]}, "c": {"300 K": [637, 439, 244, 71], "600 K": [706, 507, 309, 115], "900 K": [741, 542, 344, 147]}}, "conductivity_over_relaxation_time_1e18_per_ohm_m_s": {"300 K": [0.008, 0.079, 0.78, 6.5], "600 K": [0.0061, 0.061, 0.6, 5.2], "900 K": [0.0048, 0.048, 0.47, 4.2]}, "conductivity_over_relaxation_time_by_axis_1e18_per_ohm_m_s": {"a": {"300 K": [0.0057, 0.057, 0.57, 5.8], "600 K": [0.0055, 0.055, 0.55, 5.3], "900 K": [0.005, 0.05, 0.49, 4.7]}, "b": {"300 K": [0.0083, 0.083, 0.81, 6.4], "600 K": [0.0062, 0.062, 0.6, 5.1], "900 K": [0.0048, 0.048, 0.47, 4.2]}, "c": {"300 K": [0.0099, 0.099, 0.96, 7.2], "600 K": [0.0067, 0.067, 0.65, 5.0], "900 K": [0.0046, 0.046, 0.45, 3.7]}}, "fermi_level_below_the_valence_band_top_eV": {"300 K": [-0.13, -0.07, -0.01, 0.09], "600 K": [-0.32, -0.2, -0.08, 0.06], "900 K": [-0.54, -0.36, -0.18, 0.02]}, "conductivity_mass_in_electron_masses": {"300 K": [3.5, 3.5, 3.6, 4.4], "600 K": [4.6, 4.6, 4.7, 5.5], "900 K": [5.9, 5.9, 6.0, 6.7]}, "seebeck_mass_in_electron_masses": {"300 K": [3.3, 3.3, 3.3, 3.2], "600 K": [3.1, 3.1, 3.1, 2.9], "900 K": [2.8, 2.8, 2.8, 2.6]}, "highest_power_factor_over_relaxation_time_1e10_W_per_m_K2_s": {"300 K": 6.4, "600 K": 11, "900 K": 13}, "doping_at_that_power_factor_per_cm3": {"300 K": 4e+20, "600 K": 7e+20, "900 K": 9e+20}, "seebeck_coefficient_at_that_power_factor_microvolt_per_K": {"300 K": 156, "600 K": 178, "900 K": 189}, "gap_of_these_bands_eV": 4.21}, "structure": {"cell": {"a": 5.154, "b": 9.412, "c": 9.29}, "sites": [["Pb", "4a", 0.0116, 0.0479, 0.0745], ["Pb", "4a", 0.0454, 0.2393, 0.6536], ["C", "4a", 0.0093, 0.5037, 0.1069], ["O", "4a", 0.0159, 0.4933, 0.9676], ["O", "4a", 0.0429, 0.8172, 0.0683], ["O", "4a", 0.2072, 0.9997, 0.3264], ["O", "4a", 0.2237, 0.517, 0.1768]], "relaxed_in": "r²SCAN", "starting_structure": "a measured one from the Crystallography Open Database"}, "ground_state": {"method": "r²SCAN", "program": "dft", "energy_above_hull_meV_per_atom": 0, "magnetic_order": "none"}, "notes_on_the_results": {"notes": ["The bands are r²SCAN's, corrected by a fit to HSE06's own levels at 36 k-points. Near the edges the fit misses a point that is left out of it by about 5 meV, on average.", "The bands have a gap of 4.21 eV, against a gap of 3.57 eV in r²SCAN with spin–orbit coupling.", "Within 0.3 eV of their top, the valence bands have maxima at Γ (one valley) and at the zone-boundary point k = (0.5, 0, 0.5) (one valley, 0.19 eV lower). Here k is in the reciprocal axes of the conventional cell. Valleys with a barrier of under 15 meV between them count as one. Where two bands cross, the interpolation can make the crossing look like a valley.", "The sums count the calculated bands' states within 1.2 eV of the band edges, with BoltzTraP2's limit on the Fermi function's argument (fd._FD_XMAX) set to 60. For the second set, our script finds the mean squared velocity at each energy in bins of 0.005 meV, on up to eight randomly shifted k-meshes.", "BoltzTraP2 interpolated the bands from 543 k-points that symmetry leaves distinct, and misses further points near the edges by about 1 meV. The crystal's lattice planes lie up to 9.4 Å apart, so each k-point near a band edge was put on a line of 12 across the zone, at right angles to those planes. As a check, the sums were repeated with lines of half as many, and with a Fourier series that is smoother from one line to the next, each time with other random shifts. That changes the given tables of Seebeck coefficients and conductivities by 2% or less, with a coefficient's size taken as at least 86 μV/K and at most 500."]}, "run_times": {"this_property": ["r²SCAN+SOC single point with band energies, 9 runs (28 atoms, 24 k-points): from 16 s (bands at 6 k-points) to 3.9 min (bands at 68 k-points) on 16 vCPUs, summing to 14 min.", "Gaussian-process model of a hybrid's correction to the bands, 3 runs: 2 to 4 s each on 4 vCPUs (AMD EPYC), summing to 8 s.", "HSE06+SOC single point with band energies, 4 runs (28 atoms, 8 k-points, light settings): from 5.0 min (bands at 6 k-points) to 6.4 min (bands at 9 k-points) on 32 vCPUs (Intel Xeon), summing to 24 min.", "r²SCAN+SOC single point with band energies, 5 runs (28 atoms, 24 k-points): from 1.8 min to 5.3 min (both of those: bands at 64 k-points) on 16 vCPUs (Intel Xeon), summing to 19 min.", "BoltzTraP2, band interpolation and Boltzmann transport, 3 runs (28 atoms, 44 bands): from 29 s (543 irreducible k-points) to 32 s (417 irreducible k-points) on 4 vCPUs (AMD EPYC), summing to 91 s.", "BoltzTraP2, band interpolation and search for valleys (28 atoms, 44 bands, 231 irreducible k-points): 6 s on 4 vCPUs (AMD EPYC).", "Together these used 22 vCPU-hours."]}}